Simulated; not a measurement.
{"step": "Ni(acac)* → Ni* + acac*", "abbreviations": {"acac": "acetylacetonate, C5H7O2"}, "face": "NiAl(110)", "about": "Part of a network of reactions for the thermal atomic layer deposition of NiAl on itself. The slab was cut from the crystal at rev-vdW-DF2's lattice (a = 2.881 Å), and is 6.2 Å thick, with its lowest 50% of atoms held and Al and Ni outermost. In rev-vdW-DF2 it had the lowest surface energy of 8 endings of 5 low-index faces that aren't polar, each in its smallest cell, at chemical potentials midway between those of the film's equilibria with its two neighbouring solids. In rev-vdW-DF2's tests of this slab with Cl, CO and an adatom, a finer k-mesh than the energies' moved an energy of adsorption by up to 0.02 eV (1.2%), a wider cell (where the site was the same) by 0.01 eV (1.1%), and more held layers by 0.04 eV (2.9%), where the percentages are of those energies' mean size.", "method": "Plane-wave PAW DFT in our DFT code. rev-vdW-DF2 made the structures and vibrations, from starts that learned potentials proposed, and r²SCAN+rVV10, optB88-vdW and RPBE are single points on those structures. optB88-vdW is close kin to rev-vdW-DF2, so their agreement shows little, and RPBE has no dispersion, so it binds large fragments too weakly. A star marks what is adsorbed. Each fragment is alone in its cell on a clean face, where a film that grows is crowded and rough. Energies are electronic, with no zero-point energy unless they say so. The slab is Al32Ni32, with its lowest 32 atoms held, in a cell of 0.94 nm² by 25 Å, with a dipole correction. Its k-mesh is 2×2 shifted for structures and 3×3 for energies, which are extrapolated from a Gaussian smearing of 0.2 eV. Each energy had a search for lower electronic states. rev-vdW-DF2's also tested for a magnet, and the other methods have spin only where it found one. Wavenumbers are with the slab held still, so by the reduced mass the stretch of a bond to one of its atoms is too low, by up to about half where that atom is much the lighter. Reactants and products are each at their lowest found, and apart, from runs that aren't among those timed here. Atoms count as bonded within 1.22 times the sum of their covalent radii plus 0.1 Å, and hollows of different stacking aren't told apart.", "search": "The learned potential PET-MAD began 32 scans, and refined the lowest, which it also tried at 24 other places. Another learned potential climbed from 32 copies of the lowest tops. DFT tried 4 of the lowest paths, and a lower one may exist. Moves between sites and conformers are taken to be faster than the step. One calculator jumped between all these structures, which is the likely cause of any warning on its trajectory's energy.", "known_errors": ["Against 15 barriers of small molecules on Ru, Rh, Ir and NiAl, derived from measurements (three are those of functionals that match molecular beams, one of them RPBE), the mean absolute error was 0.41 eV (46% of the mean size) in rev-vdW-DF2, 0.50 (55%) in r²SCAN+rVV10, 0.35 (39%) in optB88-vdW and 0.16 (18%) in RPBE. On average rev-vdW-DF2 put the 7 from the gas 0.56 eV (77%) too low, the 5 splittings on the surface 0.29 eV (31%) too low and the 3 recombinations 0.28 eV (22%) too high. In rev-vdW-DF2, 29 differences between them of over 0.2 eV (0.87 on average) were 58% off, and 86% had the right sign. So rev-vdW-DF2 missed our pass mark (0.2 eV and 25%, with differences under 50% off and 85% right in sign). RPBE met it. Trends between faces are barely tested. No measured case had a halogen, a precursor or a large ligand, or was on Mo or a silicide.", "In all 26 whole reactions that were checked against tabulated enthalpies (of metal halides, carbonyls and RuO₄), all four methods put the way from the gaseous precursor to the film too far uphill, by a mean 1.6 to 1.9 eV a molecule (47% to 57% of the mean size). Their spread doesn't show this error, and how it's shared among the steps is unknown.", "A random 162 steps were searched again on PET-MAD alone, about three times as hard and from another seed. In rev-vdW-DF2 its top was over 0.1 eV lower (about 14% of a typical barrier) in 24, and that much higher in 11. Only 10 of the lower ones were converged saddles that lead to the products, and those were at most 0.5 eV lower.", "As a test of the program alone, VASP made r²SCAN+rVV10 single points on the same structures for 1099 steps of smaller fragments without spin. Its barriers differed from our DFT code's by a mean 0.004 eV (0.6% of their mean size), and by at most 0.03."], "outcome": "The top is a saddle that was converged on DFT's forces, with a negative curvature along its mode. DFT relaxations from its two sides gave the structures before and after it. Those could stop at 0.05 eV/Å, so either may be a shelf and no true minimum.", "top_above_the_reactants_eV": {"r²SCAN+rVV10": 1.03, "optB88-vdW": 0.6, "RPBE": 0.93}, "reaction_energy_eV": {"rev-vdW-DF2": 0.27, "r²SCAN+rVV10": 0.62, "optB88-vdW": 0.2, "RPBE": 0.46, "range": "0.42 eV, 108% of their mean size (0.42 eV without RPBE)", "signs": "agree"}, "rates": {"about": "By transition-state theory, at kT/h over the highest in free energy of the top and the two sides, with no tunnelling, diffusion or count of equivalent paths. Where two fragments meet, a constant is per site, and is to be multiplied by both coverages. The adsorbate's atoms vibrate harmonically on a rigid slab, with imaginary modes and those under 50 cm⁻¹ raised to that, which understates the entropy of what is loosely bound.", "°C": [200, 300, 400], "forward": {"rev-vdW-DF2_zero_point_change_to_the_top_eV": -0.05, "rev-vdW-DF2_prefactor_over_the_top_at_300_°C_per_s": "6.5e+12", "log10_rate_constant_per_s": {"rev-vdW-DF2": [6.1, 7.3, 8.2], "r²SCAN+rVV10": [2.3, 4.2, 5.5], "optB88-vdW": [6.9, 7.9, 8.7], "RPBE": [3.3, 5.0, 6.2], "range": [4.6, 3.7, 3.2], "range_without_RPBE": [4.6, 3.7, 3.2]}}, "backward": {"rev-vdW-DF2_zero_point_change_to_the_top_eV": -0.03, "rev-vdW-DF2_prefactor_over_the_top_at_300_°C_per_s": "3.5e+12", "log10_rate_constant_per_s": {"rev-vdW-DF2": [8.5, 9.2, 9.8], "r²SCAN+rVV10": [8.5, 9.2, 9.7], "optB88-vdW": [8.5, 9.3, 9.8], "RPBE": [7.8, 8.7, 9.3], "range": [0.7, 0.6, 0.5], "range_without_RPBE": [0.0, 0.1, 0.1]}}}, "in_rev-vdW-DF2": {"apart": {"Ni(acac)*": "Ni to 2 Al and 2 Ni; O to 1 Al", "Ni*": "Ni to 2 Al and 2 Ni", "acac*": "O to 1 Al (×2)"}, "along_the_path": {"before": {"eV_against_the_top_on_the_structures_mesh": 0.0, "parting_Ni1–O7_Å": 2.1, "bonded": "Ni to 2 Al and 2 Ni; O to 1 Al (×2)"}, "top": {"eV_against_the_top_on_the_structures_mesh": 0.0, "parting_Ni1–O7_Å": 2.27, "bonded": "Ni to 2 Al and 2 Ni; O to 1 Al (×2)"}, "after": {"eV_against_the_top_on_the_structures_mesh": -0.14, "parting_Ni1–O7_Å": 3.34, "bonded": "Ni to 2 Al and 2 Ni; O to 1 Al (×2)"}}, "at_the_top": {"bonds_to_the_slab_Å": {"Ni1–Ni(s)": [2.24, 2.48], "Ni1–Al(s)": [2.36, 2.75], "O7–Al(s)": [1.96], "O15–Al(s)": [1.86]}, "own_bonds_Å": {"C2–C6": 1.5, "C6–O7": 1.31, "C6–C8": 1.4, "C8–C10": 1.41, "C10–C11": 1.5, "C10–O15": 1.28}, "bader_charge_e": -1.34, "bader_charges_e": {"Ni1": -0.32, "C2": 0.01, "C6": 0.69, "O7": -1.3, "C8": -0.04, "C10": 0.77, "C11": 0.01, "O15": -1.34}, "work_function_eV": {"clean": 4.89, "with_it": 3.54}, "d_band_centre_of_the_bonded_atoms_when_clean_eV": -1.53, "largest_move_of_a_slab_atom_Å": 0.26, "wavenumbers_cm-1": "26i 27 46 69 92 100 117 126 144 161 168 189 213 268 353 424 481 519 617 620 797 915 931 995 1003 1007 1011 1175 1243 1326 1341 1347 1404 1409 1412 1425 1469 1517 2908 2917 2976 2982 3044 3047 3102", "structure_Å": "Ni1 0.00 0.00 1.49; C2 3.55 1.18 3.75; H3 3.51 0.09 3.89; H4 4.38 1.38 3.05; H5 3.75 1.68 4.71; C6 2.27 1.65 3.12; O7 1.95 1.05 2.00; C8 1.51 2.67 3.70; H9 1.86 3.04 4.66; C10 0.42 3.35 3.12; C11 -0.20 4.53 3.81; H12 -0.06 5.42 3.17; H13 -1.28 4.38 3.89; H14 0.23 4.72 4.80; O15 -0.08 3.02 1.99; Al(s) -2.13 0.99 0.06; Al(s) 1.18 -1.38 -0.02; Ni(s) 0.33 1.14 -0.41; Ni(s) -1.34 -1.37 -0.09; Al(s) 2.78 1.03 0.22; Al(s) -0.48 3.40 0.22"}}, "run_times": ["a search for a fragment's poses with the learned potential PET-MAD (79 atoms): 766 s on 16 vCPUs (AMD EPYC).", "a search for a step's saddles with the learned potential PET-MAD (79 atoms): 2,181 s on 16 vCPUs (AMD EPYC).", "rev-vdW-DF2 search for a saddle and its ends in our DFT code, with the learned potential PET-MAD choosing the steps, 2 runs (79 atoms): 367 to 2,142 s each on 16 vCPUs (AMD EPYC).", "rev-vdW-DF2 relaxation of a slab in our DFT code (64 atoms): 23 s on 16 vCPUs (AMD EPYC).", "rev-vdW-DF2 single point on a slab in our DFT code, with a search for lower electronic states, 3 runs (64 to 79 atoms): 12 to 257 s each on 16 vCPUs (AMD EPYC).", "r²SCAN+rVV10 single point on a slab in our DFT code, with a search for lower electronic states, 2 runs (64 to 79 atoms): 68 to 177 s each on 16 vCPUs (AMD EPYC).", "optB88-vdW single point on a slab in our DFT code, with a search for lower electronic states, 2 runs (64 to 79 atoms): 25 to 58 s each on 16 vCPUs (AMD EPYC).", "RPBE single point on a slab in our DFT code, with a search for lower electronic states, 2 runs (64 to 79 atoms): 17 to 39 s each on 16 vCPUs (AMD EPYC).", "searches for saddles and their ends with a learned potential, and not DFT (79 atoms): 10 s on one shared H100.", "rev-vdW-DF2 force constants of an adsorbate by finite differences in our DFT code, 3 runs (79 atoms): 401 to 573 s each on 16 vCPUs (AMD EPYC)."]}